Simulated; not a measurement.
{"formula": "Ba3In2", "space_group": "C2/c", "property": "optical response and colour of a metal", "method": {"name": "r²SCAN", "program": "dft", "known_error": "In our tests on 21 metals, its reflectance near 633 nm missed the measured one by 4 percentage points in the median, but by 19 to 28 in copper, TiN and AuAl₂, and in an earlier test by 38 in VN."}, "notes": ["The spectrum is that of independent particles, without local fields or spin–orbit coupling. The free electrons' damping isn't calculated, but taken as 0.1 eV. The transitions between bands are smeared by 0.1 eV, and their lifetimes, which would smooth peaks and dips, are left out.", "A reflectance is a flat surface's at normal incidence, and the colour is that of its mirror reflection in daylight. They and ε are means over polarisations. The film is free-standing and has that mean ε, and the sunlight is AM1.5G. The sphere is far smaller than the wavelength, and a value for a range is a mean over photon energy.", "The lowest plasmon is taken as the first energy at which ε₁ rises through zero with an ε₂ under 2, or under 5 if that zero is sharp. The strongest peak of energy loss can lie far higher. Over 8 eV ε₁ often grazes zero, so the plasmon can be many eV wide, and another zero could have counted. Its energy hasn't been tested against measurement."], "values": {"unscreened_plasma_energy_of_free_electrons_eV": 1.53, "least_unscreened_plasma_energy_over_polarisations_eV": 1.35, "polarisation_of_plasmon_and_onset": "in the direction in which the crystal conducts best", "lowest_plasmon_eV": 8.77, "interband_onset_eV": null, "reflectance_percent": {"450 nm": 39, "550 nm": 45, "633 nm": 48, "650 nm": 49}, "permittivity_at_633_nm": {"ε1": -0.3, "ε2": 11}, "interband_ε2": {"0.5 eV": 30, "0.75 eV": 30, "1 eV": 33, "1.25 eV": 25, "1.5 eV": 15, "2 eV": 11, "3 eV": 6.9, "5 eV": 3.8}, "plasmonic_quality_−ε1/ε2_at_633_nm": 0.03, "colour_CIELAB": {"L*": 73, "a*": 0, "b*": 6, "C*": 6}, "sunlight_absorbed_by_an_opaque_piece_percent": 50, "daylight_through_a_10_nm_film_percent": 40, "width_of_hyperbolic_range_eV": 0.0, "absorption_of_a_small_sphere_in_water_um2_per_um3": {"400 to 700 nm": 26, "700 to 1350 nm": 7.4}, "mean_interband_ε2_from_800_to_2500_nm": 27}, "structure": {"cell": {"a": 9.595, "b": 9.515, "c": 9.762, "beta": 109.02}, "sites": [["Ba", "4e", 0, 0.1636, 0.25], ["Ba", "8f", 0.2056, 0.4602, 0.9683], ["In", "8f", 0.0966, 0.2129, 0.662]], "relaxed_in": "r²SCAN", "starting_structure": "a calculated one, made by putting other elements into a structure from the Materials Project or the Crystallography Open Database and relaxing it with the learned potential PET-OMat"}, "ground_state": {"method": "r²SCAN", "program": "dft", "energy_above_hull_meV_per_atom": 0, "magnetic_order": "none"}, "notes_on_the_results": {"notes": ["The free electrons' plasma energy is 1.53 eV (1.7 at 8° from a, 1.5 nearly perpendicular to the ab plane and 1.4 along b). The plasmon is given for light polarised in the direction in which the crystal conducts best. That polarisation's ε₁ first rises through zero at 0.37 eV, but with an ε₂ of 47 that is too damped to count as a plasmon. The lowest zero that is sharp, or has little loss, is the plasmon at 8.77 eV.", "For light polarised in the direction in which the crystal conducts best, the ε₂ of the transitions between bands is already over 1 at 0.3 eV, the lowest energy that is looked at, so no onset is given. A clear window, in which it stays under 1 just above the plasmon, is looked for only where the plasmon lies under 5 eV.", "At 633 nm, by axis, ε is −5.8 + 7.7i at 34° from a, 2.2 + 14i along b and 2.6 + 12i at 53° from c. Depending on the polarisation, the reflectance runs from 42 to 57%, a contrast of 16 points by the unrounded values.", "The absorption of a small sphere of it in water has no strong, clear peak between 0.5 and 5 eV, but rises to 132 μm² per μm³ by 5 eV. The sphere's plasmon needs ε₁ near −3.5 and a small ε₂.", "From 0.97 eV to 3.60 eV, ε₁ is negative for one polarisation and positive for another, and that is the widest of several such stretches. But to count as hyperbolic it has to be larger in size than ε₂ in both, and no such range is 0.05 eV wide. Within that stretch it comes nearest at 2.88 eV, where ε is −2.6 + 7.6i along b and 2.5 + 6.3i at 4° from c."]}, "run_times": {"this_property": ["r²SCAN single point with independent-particle optics (10 atoms, 144 k-points, 140 empty bands, k·p interpolation between the k-points): 27 min on 16 vCPUs (AMD EPYC)."]}}